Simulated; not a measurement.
{"formula": "BeI2", "space_group": "Ibam", "property": "point defect", "of": {"defect": "Be vacancy"}, "method": {"name": "HSE06 supercell at one k-point, with the atoms held where r²SCAN+rVV10 left them after a search in PBEsol, and corrected for its size", "program": "VASP 6.6.1, with our DFT code for the band gap and the permittivities, and pydefect 0.10.1 for the correction"}, "notes": ["Charges from +2 to −2 were calculated, in a supercell of 48 atoms whose images lie 12.0 Å apart. There, at one mean-value k-point, away from Γ, VASP relaxed 30 defect structures with PBEsol, and then, with r²SCAN+rVV10, the best at each charge that the defect held. A relaxation stops, often at its first step in the second functional, once it is predicted to gain under 4 meV more in the first or 8 meV in the second, and that gain is counted. One that runs out of steps may have up to 50 meV left. The size correction (after Kumagai and Oba) uses a static permittivity of 4.0 to 6.1 by axis.", "The remaining notes are on the crystal's structure and ground state.", "A real form can lie above another if it is made at high pressure or temperature. DFT can also misrank two forms, as r²SCAN puts rutile above anatase, and hcp Co above bcc.", "The gap of a halide in r²SCAN+rVV10 is typically 25 to 35% too narrow, by our tests.", "With spin–orbit coupling a gap in r²SCAN+rVV10 is usually too narrow, so it needn't be nearer the real one than the gap without."], "caution": "Some of these results are doubtful; see the notes after them.", "values": {"host_band_gap_eV": 4.78, "stable_charges": [1, 0, -1, -2], "transition_levels": [{"charges": "+1/0", "above_valence_band_eV": 0.31, "below_conduction_band_eV": 4.47}, {"charges": "0/-1", "above_valence_band_eV": 1.31, "below_conduction_band_eV": 3.47}, {"charges": "-1/-2", "above_valence_band_eV": 2.3, "below_conduction_band_eV": 2.48}]}, "structure": {"cell": {"a": 5.985, "b": 11.329, "c": 6.01}, "sites": [["Be", "4a", 0, 0, 0.25], ["I", "8j", 0.224, 0.1186, 0]], "relaxed_in": "r²SCAN+rVV10", "starting_structure": "a measured one from the Crystallography Open Database"}, "ground_state": {"method": "r²SCAN+rVV10", "program": "our DFT code", "energy_above_hull_meV_per_atom": 13, "magnetic_order": "none"}, "notes_on_the_results": {"notes": ["VASP then ran HSE06 on five of the defect's structures and on the perfect cell, with the atoms held. Those are the states that were stable in r²SCAN or might become so, and the hybrid hasn't tested any other charge. The valence-band top is the perfect cell's highest level, moved by r²SCAN's step from its k-point to the true top, and the gap of 4.8 eV is HSE06's by our DFT code. These values leave out spin–orbit coupling, which narrows the ground state's gap by 0.34 eV.", "As the Fermi level rises through the gap, the defect's charge goes from +1 to 0, then −1, then −2. (+1/0) lies 0.31 eV above the valence-band top and 4.47 eV below the conduction-band bottom. (0/−1) lies 1.31 eV above the valence-band top and 3.47 eV below the conduction-band bottom. (−1/−2) lies 2.30 eV above the valence-band top and 2.48 eV below the conduction-band bottom.", "Counting from the valence-band top, the study from r²SCAN+rVV10's energies, in the same gap, has (+1/0) at 0.32 eV; (0/−1) at 1.22 eV; (−1/−2) at 2.30 eV.", "At a charge of −2, its 4 nearest I (at first 2.42 Å away) move about 0.2 Å outwards. At a charge of −1, with one unpaired electron and 90% of the atoms' spin on two I, its 4 nearest I (at first 2.42 Å away) move by up to 0.5 Å outwards and 0.4 Å inwards, and two I have formed a bond of 3.31 Å. At a charge of 0, its 4 nearest I (at first 2.42 Å away) move by up to 0.5 Å outwards and 0.6 Å inwards, and two I have formed a bond of 2.73 Å. At a charge of +1, with one unpaired electron and 86% of the atoms' spin on two I, one I atom nearby moves 3.4 Å, into the empty site, and then has 3 I at 2.87 to 3.30 Å.", "At a charge of +2 at least one starting structure didn't settle, or rearranged the whole cell, and is left out. At a charge of 0 or above, the vacancy's holes can bond the anions around it in many ways. So further starting structures brought those anions together, or moved one towards the empty site. The most promising new structures, if any, were also relaxed in r²SCAN+rVV10, and count where it finds them clearly lower. A still lower one isn't ruled out.", "At a charge of +1 it has in effect become I on Be's site beside a vacancy of I. No barrier to that change was calculated, so a plain vacancy may persist, with other levels. Only the nearest neighbours are listed, so longer bonds may be left out.", "In r²SCAN another spin lay about as low at a charge of 0. The hybrid wasn't run with that spin, so such a charge may be more stable than it seems here.", "In the study in r²SCAN, the last hole at a charge of +1 is bound hardly more deeply, if at all, than one that traps itself in the perfect crystal, which gains 0.20 eV with its self-interaction avoided. So it may belong or pass to the host, and that charge may not be stable. HSE06 often makes so wide a gap too narrow, by a few tenths of an eV or, in the widest, by over 2 eV, so levels may lie further from one edge or both than is given, and one just inside the true gap may be missed.", "The remaining notes are on the crystal's structure and ground state.", "The crystal lies 13 meV per atom above another structure of this formula, a measured one (COD 1526855) in space group I4_1/acd."], "on_the_method": {"known_error": "This sort of defect wasn't checked systematically, but donors' levels deeper than 0.1 eV were 0.3 eV from measured ones on average, and anion vacancies' 0.5 eV."}}, "run_times": {"this_property": ["Our DFT code, r²SCAN single point, 2 runs (6 atoms): 6 s (48 k-points) and 10 s (200 k-points) on 4 vCPUs (AMD EPYC).", "Our DFT code, r²SCAN single point with band energies, 3 runs (6 atoms, 48 k-points): from 6 s (bands at 11 k-points) to 11 s (bands at 77 k-points) on 4 vCPUs (AMD EPYC), summing to 24 s.", "Our DFT code, HSE06 single point with band energies (6 atoms, 32 k-points, bands at 4 k-points): 47 s on 16 vCPUs (Intel Xeon).", "Our DFT code, r²SCAN single point with band energies (6 atoms, 5×5×5 k-mesh, bands at 4 k-points): 6 s on 4 vCPUs (Intel Xeon).", "Our DFT code, r²SCAN DFPT Γ-point phonons, permittivity and Born charges with their ground state (6 atoms, 48 k-points, further k-points of its own for the field's response): 17 s on 16 vCPUs (Intel Xeon).", "pydefect, finite-size charge corrections, 32 runs: 1 to 4 s each on 4 vCPUs, summing to 72 s.", "Its runs, timed or not, include those on the perfect crystal, and the semilocal search for the defect's structures."]}}